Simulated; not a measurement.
{"formula": "Y2AgAuS4", "space_group": "P-6m2", "property": "Mössbauer parameters", "of": {"nucleus": "197Au"}, "method": {"name": "r²SCAN+rVV10", "program": "dft", "known_error": "Those of linear gold(I) were 11 to 38% too small, and those of square-planar gold(III) up to 1.9 mm/s off, most of all where the measured one is near zero."}, "notes": ["Spin–orbit coupling is left out, which can move the gradients at and beside Au. In our tests it moved some heavy elements' by next to nothing, and Bi's in Bi₂Se₃ by over half.", "The remaining notes are on the crystal's structure and ground state.", "r²SCAN+rVV10 puts Cu's and Ag's filled d levels too high, so such a compound's gap is typically 0.6 to 1.1 eV too narrow, and can close.", "With spin–orbit coupling a gap in r²SCAN+rVV10 is usually too narrow, so it needn't be nearer the real one than the gap without."], "structure": {"cell": {"a": 4.046, "c": 14.884}, "sites": [["Ag", "1a", 0, 0, 0], ["Y", "2h", "1/3", "2/3", 0.2523], ["Au", "1f", "2/3", "1/3", 0.5], ["S", "2g", 0, 0, 0.157], ["S", "2i", "2/3", "1/3", 0.3469]], "relaxed_in": "r²SCAN+rVV10", "starting_structure": "a calculated one from the Open Quantum Materials Database"}, "values": {"sites": {"Au": {"isomer_shift_mm_per_s": null, "quadrupole_splitting_mm_per_s": -5.12, "Vzz_1e21_V_per_m2": -48.3, "asymmetry": 0, "Vzz_axis": "along c (towards a neighbouring S)"}}}, "ground_state": {"method": "r²SCAN+rVV10", "program": "dft", "energy_above_hull_meV_per_atom": 85, "magnetic_order": "none"}, "notes_on_the_results": {"notes": ["The parameters are for atoms at rest. Velocities are for the γ ray of 77.3 keV. The splitting has the sign of eQVzz, for the ground level's tabulated quadrupole moment Q of +547 mb (Stone, IAEA, INDC(NDS)-0833, 2021).", "At Au the isomer shift comes out as +1.45 mm/s.", "By Löwdin's projections in the DFT code, Au's d orbitals hold 9.70 electrons, and dxy + dx²−y² − (dxz + dyz)/2 − dz² is +0.25, with z along the axis of Vzz. These counts move charge from anions to cations, so they compare only between sites with like neighbours, and to about 0.03 electron. A positive imbalance makes Vzz more positive, but uneven p orbitals, which aren't counted, often outweigh it.", "The isomer shift is against a source in Pt, from the density at the nucleus by a straight line that is fitted to the measured shifts of 12 sites. It misses those by nearly a fifth of their range, so the shift isn't given as a value."]}, "run_times": {"this_property": ["r²SCAN+rVV10 single point with electric field gradients (8 atoms, 243 k-points): 6 s on 4 vCPUs (AMD EPYC).", "r²SCAN+rVV10 single point (8 atoms, 243 k-points): 14 s on 4 vCPUs (AMD EPYC).", "Together these used 80 vCPU-seconds."]}}